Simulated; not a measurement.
{"formula": "WOF4", "space_group": "P-1", "property": "relaxed structure and ground state", "method": {"name": "PBE0", "program": "dft", "in_general": "The crystal is relaxed with density functional theory in a plane-wave PAW code, using PBE0, a hybrid functional with a quarter of exact exchange, with spin. DFT starts from a learned potential's guess (PET-MAD or PET-OMat) where that lies near the starting structure, and from the starting structure too where the guess goes far. A few collinear magnetic orders are tried wherever a moment survives, and the relaxation keeps the starting symmetry unless such an order lowers it. All this is at 0 K, for perfectly ordered crystals, without zero-point energy, spin–orbit coupling, a Hubbard U or long-range dispersion forces. Here r²SCAN relaxes each crystal first and searches its magnetic orders. PBE0 then relaxes it again on a coarser k-mesh, and its energy is corrected to the usual mesh by the change that r²SCAN shows between the two. In HSE06, where we tested it, that leaves an error of about 2 meV per atom in an insulator, and up to 20 in a metal. Where both functionals give a crystal no moments and a gap of over 0.15 eV, and r²SCAN shows that the coarser mesh displaces its structure, that is corrected in the same way.", "caveats": ["The real crystal has rings of four W joined through F, with O and F mixed on outer sites. This is an ordered model of it, in P-1."]}, "caution": "Some of these results are doubtful; see the notes after them.", "values": {"volume_Å3_per_atom": 19.35, "density_g_per_cm3": 3.94, "formation_energy_eV_per_atom": -2.636, "band_gap_eV": 7.36, "least_direct_gap_eV": 7.38, "magnetic_order": "none"}, "structure": {"cell": {"a": 5.828, "b": 9.173, "c": 9.255, "alpha": 110.1, "beta": 90.84, "gamma": 90.76}, "sites": [["W", "2i", 0.0189, 0.1825, 0.2851], ["W", "2i", 0.2367, 0.7341, 0.2637], ["O", "2i", 0.1244, 0.1603, 0.1131], ["O", "2i", 0.3366, 0.5597, 0.2447], ["F", "2i", 0.067, 0.3107, 0.7938], ["F", "2i", 0.0913, 0.6204, 0.6597], ["F", "2i", 0.1262, 0.7928, 0.4712], ["F", "2i", 0.0919, 0.9821, 0.2971], ["F", "2i", 0.2715, 0.2533, 0.4126], ["F", "2i", 0.273, 0.8994, 0.7641], ["F", "2i", 0.2991, 0.7457, 0.0747], ["F", "2i", 0.5171, 0.1377, 0.6491]], "relaxed_in": "PBE0", "starting_structure": "a guess, made by exchanging O and F in an entry of the Crystallography Open Database", "before_relaxation": {"space_group": "P-1", "cell": {"a": 5.15, "b": 8.676, "c": 8.676, "alpha": 112.42, "beta": 93, "gamma": 93}, "sites": [["W", "2i", 0, 0.2059, 0.2941], ["W", "2i", 0.2649, 0.7368, 0.2368], ["O", "2i", 0.1081, 0.1684, 0.1078], ["O", "2i", 0.3448, 0.5554, 0.228], ["F", "2i", 0.0782, 0.3331, 0.8331], ["F", "2i", 0.1081, 0.6078, 0.6684], ["F", "2i", 0.1285, 0.7816, 0.4734], ["F", "2i", 0.1285, 0.9734, 0.2816], ["F", "2i", 0.3103, 0.2844, 0.4224], ["F", "2i", 0.3103, 0.9224, 0.7844], ["F", "2i", 0.3448, 0.728, 0.0554], ["F", "2i", 0.4419, 0.1355, 0.6355]]}}, "notes_on_the_results": {"notes": ["Relaxed WOF₄: space group P-1, 24 atoms in the primitive cell, 19.35 Å³ per atom, 3.94 g/cm³", "Neighbours: W1 and W2 have 1 O at 1.66 Å and 5 F (4 at 1.83 to 1.93 and 1 at 2.36 Å) [WOF₅ octahedron, uneven bonds, angles 78 to 102°]. O1 and O2 have 1 W at 1.66 Å. F1, F2, F5, F6, F7 and F8 have 1 W at 1.83 to 1.84 Å. F3 and F4 have 2 W (1 at 1.93 and 1 at 2.36 Å) (167 to 170° apart).", "The strongest bonds, judged by their lengths, form separate W₄O₄F₁₆ groups, and the shortest contact between those is F–F at 3.04 Å.", "DFT ends in this structure both from the starting structure and from a learned potential's guess. Those two relaxations were in r²SCAN, from whose result PBE0 went on.", "Formation energy: −2.636 eV per atom, from bcc W (space group Im-3m), O₂ molecules and F₂ molecules.", "Magnetism: no moments.", "r²SCAN had relaxed the crystal to 14.74 Å³ per atom.", "Band gap (PBE0): 7.36 eV, indirect, from the zone-boundary point k = (0.5, 0, 0) to a point near k = (0.23, 0.22, 0.15). The least direct gap is 7.38 eV, at the zone-boundary point k = (0.5, 0, 0). On this structure r²SCAN's gap is 5.23 eV, and its least direct gap is 5.25 eV. Here k is in the reciprocal axes of the conventional cell."], "on_the_method": {"caveats": ["Its layers, chains or molecules are all but unbound in this functional, so its volume probably depends on where the relaxation stopped."]}}, "run_times": {"this_calculation": ["The learned potential PET-MAD, first guess at the structure, which DFT may not use (24 atoms): 15 s on 4 vCPUs (AMD EPYC).", "r²SCAN single point, 3 runs (24 atoms): from 27 s (36 k-points, spin-polarised) to 34 s (96 k-points) on 16 vCPUs (Intel Xeon), summing to 88 s.", "r²SCAN single point (24 atoms, 8 k-points): 8 s on 4 vCPUs (AMD EPYC).", "r²SCAN relaxation, 3 runs (24 atoms): from 13 s (36 k-points, 9 steps) to 27 s (128 k-points, 2 steps) on 16 vCPUs (AMD EPYC), summing to 53 s.", "PBE0 relaxation, 2 runs (24 atoms): 25 s (8 k-points, 2 steps) and 66 s (12 k-points, 12 steps) on 16 vCPUs (AMD EPYC).", "r²SCAN single point with band energies, 2 runs (24 atoms, 24 k-points): 10 s (bands at 95 k-points) and 16 s (bands at 25 k-points) on 16 vCPUs.", "PBE0 single point with band energies (24 atoms, 12 k-points, bands at 2 k-points): 48 s on 16 vCPUs (Intel Xeon).", "Together these used 83 vCPU-minutes."]}}